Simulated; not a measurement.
{"formula": "YbPtP", "space_group": "P-6m2", "property": "phonon-limited electrical resistivity", "method": {"name": "An attempt at harmonic phonons and their coupling to the electrons by linear response in r²SCAN, without spin–orbit coupling, and then at the Boltzmann equation, whose result our own script scales to the converged plasma energy", "program": "dft", "known_error": "In our tests it gave 0.35 to 1.6 times the measured resistivities of 37 compounds, and typically 0.85 times, but no crystal in those tests has f electrons among its bands."}, "notes": ["The DFT code relaxed the crystal again in r²SCAN, where its volume is the same. Linear response gave its harmonic phonons and their coupling to the electrons, on a mesh that stands for a supercell 16 Å wide. The electrons' smearing of 0.4 eV, with which the phonons were calculated, can hide a weak charge-density wave. For the sums over the Fermi surface, the phonons and their coupling were interpolated onto a much denser mesh.", "The remaining notes are on the crystal's structure and ground state.", "A real form can lie above another if it is made at high pressure or temperature. DFT can also misrank two forms, as r²SCAN puts rutile above anatase, and hcp Co above bcc.", "r²SCAN binds trivalent Yb too weakly, by about 0.6 eV for each Yb atom beyond its usual error, and divalent YbCl₂ by 0.4, in our tests against measurement. It also puts Yb's filled 4f levels too high, which narrows the gap of a compound of divalent Yb or closes it."], "caution": "Some of these results are doubtful; see the notes after them.", "values": {"resistivity_300K_microohm_cm": null}, "structure": {"cell": {"a": 4.072, "c": 3.994}, "sites": [["Yb", "1a", 0, 0, 0], ["Pt", "1d", "1/3", "2/3", 0.5], ["P", "1f", "2/3", "1/3", 0.5]], "relaxed_in": "r²SCAN", "starting_structure": "a calculated one from the Materials Project"}, "ground_state": {"method": "r²SCAN", "program": "dft", "energy_above_hull_meV_per_atom": 12, "magnetic_order": "antiferromagnetic"}, "notes_on_the_results": {"notes": ["No value is given. The ground state has moments, which a run in PBEsol didn't keep, and this calculation is of the crystal without them.", "The run's numbers follow all the same. They may be far off.", "By the Boltzmann equation, phonons give a perfect crystal 27.9 μΩ cm at 300 K, as the inverse of its mean conductivity. It is 20.4 in the plane of a and b, and 105 along c.", "Carriers, in r²SCAN: a plasma energy of 3.78 eV, 1.00 states per eV per atom at the Fermi level, and a root mean square speed of 0.32 × 10⁶ m/s. The plasma energy is a root mean square over directions. It is 4.41 in the plane of a and b, and 1.97 along c. The density of states is averaged over much less than 0.1 eV, and a mean over that range differs from it.", "Scattering: λ = 0.35, and λ_tr = 0.38 with each collision counted by how much it turns the current. Half of λ_tr comes from phonons under 10.6 meV. The lifetime, by Drude's formula, is 12.3 fs.", "In μΩ cm, the resistivity is 1207 λ_tr over the square of the plasma energy in eV, times 0.96 for how fully 300 K excites the phonons, and times 0.90 for the rest: the current favours the states that scatter least, and the bands change within kT of the Fermi level. With only the temperature and the phonons' excitation changed, as in Ziman's formula, it rises by 0.358% per K at 300 K, and falls to 5.14 μΩ cm at 77 K, where that formula errs high. Half of the resistivity at 77 K comes from phonons under 9.9 meV.", "The mean free path, weighted by the current, is 4.79 nm. A square wire 8 nm wide along a, the best of three directions at right angles, would have 29.1 μΩ cm, if its walls scatter every electron diffusely. Wires in other directions may differ: in our two tests on cubic metals, they gave up to 7% more in NiAl, and about twice as much in ReO₃.", "By Drude's formula, the resistivity is scaled from the plasma energy on the Fermi surface's mesh to the converged one. The mean free path isn't scaled, and its change with the mesh isn't given. With an eighth of the points on the mesh for the Fermi surface, the resistivity comes out 9% higher, and changes by up to 10% along single directions, and the wire's differs by 2%. That is usually mostly the coarser mesh's own error, and no error bar. The full mesh's density of states is within 3% of the converged one. There were 2 runs, in which the phonons' mesh, the k-points and the Fermi surface's mesh stood for supercells of the following widths. At 12, 36 and 96 Å, the interpolated phonons lacked their usual correction, and λ was 0.35. The run at 16, 32 and 112 Å gave this result. The usual correction of the interpolated phonons, from a finer mesh of k-points, couldn't be had, so they are interpolated plainly, which can put λ a fifth or more off.", "r²SCAN treats the f electrons of Yb as ordinary band electrons, which is wrong where they are nearly localised. Their repulsion, which is left out, makes them heavier and scatters the carriers, so the real resistivity may be several times higher. Semilocal functionals put Yb's filled 4f levels too high, which makes metals of some of its compounds that are really insulators, and this may be one. Spin–orbit coupling is left out, which may matter with Yb and Pt.", "The remaining notes are on the crystal's structure and ground state.", "The crystal lies 12 meV per atom above another structure of this formula, one from OQMD in space group I4_1md.", "DFT often gives a metal weak moments that the real one lacks, so this one's may not be real.", "Spin–orbit coupling takes the ground state's density of states at the Fermi level from 1.34 to 2.79 per eV per atom. So large a change may come from a sharp peak, and is then unreliable.", "Spin–orbit coupling takes the ground state's largest spin moment from 0.34 to 0.12 μB."]}, "run_times": {"this_property": ["r²SCAN single point (3 atoms, 6×6×6 k-mesh): 6 s on 4 vCPUs (Intel Xeon).", "r²SCAN relaxation (3 atoms, 810 k-points, 5 steps): 20 s on 4 vCPUs (Intel Xeon).", "r²SCAN relaxation (3 atoms, 4,352 k-points, 3 steps): 7 s on 16 vCPUs (AMD EPYC).", "r²SCAN DFPT electron–phonon coupling with its ground state, Boltzmann resistivity and Eliashberg equations, 2 runs (3 atoms): 40 min (9×9×9 k-mesh, 3×3×3 q-mesh, 24×24×24 fine k- and q-mesh) and 3.2 h (8×8×8 k-mesh, 4×4×4 q-mesh, 28×28×28 fine k- and q-mesh) on 16 vCPUs.", "Together these used 61 vCPU-hours."]}}